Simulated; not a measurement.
{"material": "amorphous Zn₈₀Ge₂₀ oxide", "nominal_atomic_percent": {"Ge": 9.09, "O": 54.55, "Zn": 36.36}, "how_its_cells_were_made": "The learned potential PET-MAD-S 1.6 cooled 6 melts of about 99 atoms (starting temperature 2900 to 3500 K) at 64 to 76 K/ps, with its pressure corrected to DFT's, to 45% of their starting temperature, and then to 300 K in a few ps. VASP, in r²SCAN+rVV10 without spin, then relaxed each glass's atoms and volume at 0 K. Springs kept the hot anions from pairing. So fast a quench leaves more disorder than a real glass has, and the composition may really crystallise or unmix.", "cell": "Number 6 of 6. One cell's values scatter about the glass's.", "atoms_in_the_cell": {"Ge": 9, "O": 54, "Zn": 36}, "structure": {"method": "A learned potential's quench, last relaxed in r²SCAN+rVV10 by our DFT code.", "cubic_cell_side_angstrom": 10.815, "positions_angstrom": {"Ge": [[2.53, 9.3, 7.72], [2.36, 4.47, 6.93], [5.1, 4.74, 0.32], [7.55, 5.04, 6.29], [8.12, 0.34, 7.75], [8.26, 7.78, 1.21], [9.84, 3.7, 4.26], [1.19, 1.18, 10.6], [6.03, 9.97, 1.32]], "O": [[0.71, 4.34, 7.53], [6.53, 10.32, 8.2], [5.91, 0.74, 0.59], [9.12, 4.2, 5.85], [0.94, 5.4, 0.09], [1.59, 2.29, 9.25], [2.58, 0.22, 0.31], [7.9, 0.58, 5.98], [9.11, 7.38, 5.77], [10.46, 0.44, 10.29], [1.22, 0.99, 5.67], [7.67, 1.62, 8.95], [10.42, 7.7, 9.01], [6.83, 5.62, 4.82], [6.6, 2.77, 3.51], [10.22, 9.77, 4.95], [4.87, 7.29, 7.22], [5.75, 5.03, 1.94], [8.42, 6.35, 0.22], [0.79, 10.64, 2.71], [9.49, 3.75, 9.42], [9.95, 8.24, 1.15], [3.32, 10.08, 3.79], [3.29, 4.82, 8.38], [4.27, 6.23, 10.71], [2.96, 2.94, 6.33], [7.29, 9.05, 0.5], [3.02, 2.23, 3.06], [2.65, 5.22, 2.47], [6.67, 3.55, 6.68], [0.74, 3.92, 4.29], [4.73, 1.95, 8.58], [6.45, 9.04, 5.38], [0.89, 2.3, 1.12], [9.85, 1.44, 7.43], [9.04, 9.64, 7.77], [0.39, 7.27, 3.82], [9.56, 2.01, 4.01], [2.12, 8.09, 1.44], [7.86, 5.88, 7.8], [7.79, 7.45, 2.88], [5.07, 1.27, 5.22], [4.44, 7.29, 4.0], [2.95, 8.28, 9.1], [1.97, 8.45, 6.25], [1.32, 10.35, 8.39], [8.79, 1.83, 1.33], [4.58, 9.06, 1.2], [6.46, 10.53, 2.94], [9.13, 4.86, 3.18], [3.89, 10.21, 7.12], [3.86, 3.49, 0.39], [6.35, 4.28, 10.0], [2.55, 5.63, 5.62]], "Zn": [[2.64, 0.43, 2.29], [2.46, 6.31, 0.75], [10.47, 6.77, 10.66], [8.1, 5.1, 9.66], [9.32, 6.73, 3.89], [7.21, 1.45, 2.19], [1.98, 2.44, 4.7], [0.49, 8.73, 2.41], [10.32, 1.21, 2.26], [5.2, 10.29, 4.51], [9.98, 0.81, 5.51], [6.87, 2.06, 5.38], [3.52, 8.46, 2.75], [1.49, 10.22, 4.62], [7.24, 4.57, 3.05], [9.04, 7.49, 7.74], [2.98, 9.15, 10.81], [2.3, 3.5, 1.66], [4.07, 1.34, 6.85], [4.77, 2.32, 3.62], [3.6, 7.24, 5.81], [8.38, 9.34, 5.47], [6.41, 7.46, 4.33], [10.45, 9.6, 9.19], [5.62, 9.02, 7.21], [3.41, 3.08, 9.36], [4.06, 6.62, 8.8], [4.37, 5.66, 3.09], [1.01, 1.27, 7.58], [9.06, 2.01, 10.3], [0.62, 4.23, 9.51], [9.79, 3.35, 7.52], [6.31, 3.08, 8.48], [1.47, 5.71, 3.94], [0.15, 8.08, 5.66], [5.82, 0.64, 9.54]]}}, "density": {"method": "The volume that VASP's r²SCAN+rVV10 gave after the learned potential's quench.", "known_error": "It was 4% from the measured density (root mean square) in 45 oxide glasses and dense films.", "g_per_cm3": 5.08}, "thermal_conductivity": {"method": "Calculated by the harmonic theory of Allen and Feldman, in r²SCAN+rVV10 without spin, by our plane-wave PAW DFT code. That relaxed the cell's atoms again at its volume, to 0.003 eV/Å, and found its force constants by perturbation theory, at 500 eV and Γ. They were interpolated to 4×4×4 wavevectors, with the long-ranged forces of the Born charges. A mode's diffusivity sums its couplings to the others by the heat flux, and we gave that sum's delta function a Gaussian's standard deviation of 0.95 meV, which is four spacings of the lower half of the modes. The modes have Bose–Einstein statistics, and the structure is frozen at every temperature. Anharmonicity, the long free paths of sound waves, any electrons' heat and a film's interfaces are left out.", "known_error": "It usually reads low, and it failed its check on films. For about 55 bulk oxide glasses at room temperature, it gave a median 0.8 of the measured value, and 0.65 to 1.1 for eight in ten. About a quarter of those were measured as diffusivities, which we multiplied by our own heat capacities. For 19 oxide and nitride films the median was 0.8 too, but that range was 0.5 to 1.6, and it predicted the changes between one laboratory's films no better than assuming none. In–Zn and In–Ga–Zn oxides read 0.45 to 0.75, and no oxide of Hf or Zr could be checked. Other temperatures are nearly unchecked, and the cold values can be much lower still, as Si₃N₄'s was at 100 K.", "at_300_k_w_per_m_k": 0.664, "along_x_y_and_z_at_300_k_w_per_m_k": [0.672, 0.673, 0.646], "by_temperature_w_per_m_k": {"100 K": 0.428, "150 K": 0.529, "200 K": 0.592, "250 K": 0.635, "300 K": 0.664, "400 K": 0.7, "500 K": 0.719, "600 K": 0.731}}, "dielectric_response": {"method": "Perturbation theory in r²SCAN+rVV10 by our DFT code, on a shifted 2×2×2 mesh, with the ions' part from the harmonic modes at Γ. One soft mode can dominate that part in a cell.", "known_error": "These weren't themselves checked against measurements. In 356 oxide cells both constants were a median 2% above those of a method in VASP, whose static constant erred by about 25% against measured oxides. That one was 1.6 to 1.8 times too high for five of nine films with much La or Zr, and only 0.4 to 0.6 of the four highest measured constants, those of Nb₂O₅, SrTa₂O₆, LaLuO₃ and a bismuth borate.", "electronic_dielectric_constant": 3.73, "static_dielectric_constant": 10.2, "mean_born_charges_e": {"Ge": 3.25, "O": -1.92, "Zn": 2.07}}, "run_times": ["r²SCAN+rVV10 relaxation, perturbation theory with a field and Allen–Feldman sums in our DFT code (99 atoms): 692 s on 16 vCPUs (AMD EPYC)."]}